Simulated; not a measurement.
{"series": "XPS shifts: oxygen vacancies in amorphous In–Ga–Zn oxides with In:Ga = 1:1", "what_changes": "Zn's share of the cations, and the rate of cooling where the members' names differ in it", "about": "These values are gathered from the members' own records, and the series may have further members that aren't given here. A pair of members is compared in the methods that have both. The methods disagree on it if two put it in opposite orders, each by more than any stated margin, and it's otherwise too close to tell if one is within that margin. Signs are counted likewise. A percentage is null where the mean size is within the margin. Agreement between methods doesn't show that they're right.", "quantities": [{"quantity": "the mean over a film of the Ga 2p shift of a metal with a share of the trapped electrons at charge 0, with the hole, in eV", "methods_and_checks": ["Plane-wave PAW DFT in VASP 6.6.1, with the potentials In_d, Ga_d_GW, Zn, O and H, at 450 eV, in a periodic amorphous cell of about 72 metal atoms, made self-consistent at the one k-point (¼, ¼, ¼). Each run begins with a rough one in PBEsol, which in a charged cell gives a BRMIX warning, as it starts from neutral atoms. Every run is a single point at a structure that r²SCAN relaxed in our DFT code, in a cell that a learned potential had quenched. A defect's structure is a minimum from a search about one site. It needn't be the lowest there, nor its charge the stable one. The cell has one defect for about 100 O, and a uniform background cancels any charge. Its O are matched to the perfect film's by the least movement, which also names any vacant site, and a distance from the defect is from the nearest of that site and its H. r²SCAN and LAK are meta-GGAs, and HSE06 is a screened hybrid. A shift is a core electron's binding energy, as XPS sees it, less its element's mean in the perfect cell. An initial-state shift has no hole, and is that of the depth of r²SCAN's 1s level, for the metals too. A shift with the hole comes from the cost in total energy of taking an electron from one atom's O 1s, In 3d, Ga 2p or Zn 2p shell and out of the cell, while the valence electrons relax, without spin, and the atoms and the other core electrons are held. That cost less the 1s level's depth is set against its mean over eight O, or two atoms of that metal, drawn at random from the perfect cell, and the difference is added to the initial-state shift. A defect's cell is aligned with the perfect one on the levels of the half of the atoms that lie furthest from the defect. The atoms described are any hydroxyl's O, the nearest metal to any H on metal and, where electrons are trapped, the nearby metal or pair of metals whose spheres gain most s electrons in r²SCAN. Beside an H, those must also match the metals that hold the electrons in our DFT code. If that leaves no O or no metal, the most changed one is added, which is that within 4 Å whose 1s level the defect moves most, up or down. In, Ga and Zn count as bonded to O within 2.65, 2.35 and 2.5 Å, and to H within 2.45, 2.2 and 2.25, and H to O within 1.3. An initial-state shift can have the wrong sign beside a defect: in our first 450 or so defects, r²SCAN's hole added 0.4 to 1.0 eV at a hydroxyl, and took 0.3 to 1.0 eV from a metal with trapped electrons, 0.2 ± 0.1 from a hydride's metal and 0.1 ± 0.2 from an O beside a vacancy. Beside a charged defect that was alone, with no free carriers, the shifts would be roughly 0.2 eV higher for each positive charge and lower for each negative one, which can be 100% of them, and that isn't added. The few drawn atoms leave the zero of the shifts with a hole unsure by about 0.04 eV, or 8% of a shift of 0.5 eV. In five defects' cells, a cutoff of 600 eV or four k-points moved r²SCAN's shifts by at most 0.01 eV, or 2% of their mean size. Between gases, such shifts were within about 5% of those of PySCF with all electrons, though each metal had only two or three gases. No larger cell was tried, and no second code has repeated a film. Against hydroxyls' measured O 1s shifts in eight crystalline hydroxides and oxyhydroxides, r²SCAN's were 14% (0.16 eV) off on average, mostly too small, which passes our bar of 25%. LAK's and HSE06's were 12% off. In amorphous InGaZnO₄, ZnGa₂O₄ and ZnAl₂O₄, seven separations of O 1s from a metal's line, less the same in that metal's own oxide, were 92% (0.23 eV) off in r²SCAN, which misses that bar, though the sources themselves scatter by 0.1 to 0.3 eV. The shifts of metal–metal bonds in GaSe and InSe had the right sign and were 33% too small, but are too few for a test. No shift at a vacancy or a hydride was checked. Sites with no such form, which can be most of them, give no value. Two sites that lead to one form count once, and a quantity is over those that have it in all its methods. The methods share their atoms, so they can agree on a difference that is only the sample's scatter."], "members": [{"member": "In:Ga:Zn = 1:1:0, cooled at 10 K/ps", "note": "Over 30 values, with a standard error of about 0.04. In 1, the form is shallow in r²SCAN, and may ionise in a larger cell. In 4, the form leaves a lasting rearrangement of the film. In 1, the form relaxes to another structure in HSE06.", "r²SCAN": -0.45, "LAK": -0.49, "HSE06": -0.49}, {"member": "In:Ga:Zn = 1:1:1, cooled at 10 K/ps", "note": "Over 36 values, with a standard error of about 0.05. In 5, the form leaves a lasting rearrangement of the film. In 3, the form is shallow in r²SCAN, and may ionise in a larger cell.", "r²SCAN": -0.42, "LAK": -0.46, "HSE06": -0.47}, {"member": "In:Ga:Zn = 1:1:2, cooled at 30 K/ps", "note": "Over 22 values, with a standard error of about 0.05. In 5, the form leaves a lasting rearrangement of the film.", "r²SCAN": -0.35, "LAK": -0.36, "HSE06": -0.38}, {"member": "In:Ga:Zn = 1:1:4, cooled at 10 K/ps", "note": "Over 12 values, with a standard error of about 0.05. In 3, the form leaves a lasting rearrangement of the film.", "r²SCAN": -0.31, "LAK": -0.31, "HSE06": -0.33}], "agreement": {"margin": 0.08, "all methods": {"on_each_member's_sign": {"agree": 4, "disagree": 0}, "on_each_pair's_order": {"agree": 3, "disagree": 0, "too_close_to_tell": 3}}, "LAK against r²SCAN": {"on_each_member's_sign": {"agree": 4, "disagree": 0}, "on_each_pair's_order": {"agree": 3, "disagree": 0, "too_close_to_tell": 3}, "mean_difference": -0.0225, "mean_absolute_difference_as_percent_of_the_mean_size": 5.9, "mean_absolute_difference_in_changes_between_members_as_percent_of_their_mean_size": 30.6}, "HSE06 against r²SCAN": {"on_each_member's_sign": {"agree": 4, "disagree": 0}, "on_each_pair's_order": {"agree": 3, "disagree": 0, "too_close_to_tell": 3}, "mean_difference": -0.035, "mean_absolute_difference_as_percent_of_the_mean_size": 9.2, "mean_absolute_difference_in_changes_between_members_as_percent_of_their_mean_size": 20.4}}}, {"quantity": "the mean over a film of the Ga 2p shift of the most changed metal within 4 Å at charge +2, with the hole, in eV", "methods_and_checks": ["Plane-wave PAW DFT in VASP 6.6.1, with the potentials In_d, Ga_d_GW, Zn, O and H, at 450 eV, in a periodic amorphous cell of about 72 metal atoms, made self-consistent at the one k-point (¼, ¼, ¼). Each run begins with a rough one in PBEsol, which in a charged cell gives a BRMIX warning, as it starts from neutral atoms. Every run is a single point at a structure that r²SCAN relaxed in our DFT code, in a cell that a learned potential had quenched. A defect's structure is a minimum from a search about one site. It needn't be the lowest there, nor its charge the stable one. The cell has one defect for about 100 O, and a uniform background cancels any charge. Its O are matched to the perfect film's by the least movement, which also names any vacant site, and a distance from the defect is from the nearest of that site and its H. r²SCAN and LAK are meta-GGAs, and HSE06 is a screened hybrid. A shift is a core electron's binding energy, as XPS sees it, less its element's mean in the perfect cell. An initial-state shift has no hole, and is that of the depth of r²SCAN's 1s level, for the metals too. A shift with the hole comes from the cost in total energy of taking an electron from one atom's O 1s, In 3d, Ga 2p or Zn 2p shell and out of the cell, while the valence electrons relax, without spin, and the atoms and the other core electrons are held. That cost less the 1s level's depth is set against its mean over eight O, or two atoms of that metal, drawn at random from the perfect cell, and the difference is added to the initial-state shift. A defect's cell is aligned with the perfect one on the levels of the half of the atoms that lie furthest from the defect. The atoms described are any hydroxyl's O, the nearest metal to any H on metal and, where electrons are trapped, the nearby metal or pair of metals whose spheres gain most s electrons in r²SCAN. Beside an H, those must also match the metals that hold the electrons in our DFT code. If that leaves no O or no metal, the most changed one is added, which is that within 4 Å whose 1s level the defect moves most, up or down. In, Ga and Zn count as bonded to O within 2.65, 2.35 and 2.5 Å, and to H within 2.45, 2.2 and 2.25, and H to O within 1.3. An initial-state shift can have the wrong sign beside a defect: in our first 450 or so defects, r²SCAN's hole added 0.4 to 1.0 eV at a hydroxyl, and took 0.3 to 1.0 eV from a metal with trapped electrons, 0.2 ± 0.1 from a hydride's metal and 0.1 ± 0.2 from an O beside a vacancy. Beside a charged defect that was alone, with no free carriers, the shifts would be roughly 0.2 eV higher for each positive charge and lower for each negative one, which can be 100% of them, and that isn't added. The few drawn atoms leave the zero of the shifts with a hole unsure by about 0.04 eV, or 8% of a shift of 0.5 eV. In five defects' cells, a cutoff of 600 eV or four k-points moved r²SCAN's shifts by at most 0.01 eV, or 2% of their mean size. Between gases, such shifts were within about 5% of those of PySCF with all electrons, though each metal had only two or three gases. No larger cell was tried, and no second code has repeated a film. Against hydroxyls' measured O 1s shifts in eight crystalline hydroxides and oxyhydroxides, r²SCAN's were 14% (0.16 eV) off on average, mostly too small, which passes our bar of 25%. LAK's and HSE06's were 12% off. In amorphous InGaZnO₄, ZnGa₂O₄ and ZnAl₂O₄, seven separations of O 1s from a metal's line, less the same in that metal's own oxide, were 92% (0.23 eV) off in r²SCAN, which misses that bar, though the sources themselves scatter by 0.1 to 0.3 eV. The shifts of metal–metal bonds in GaSe and InSe had the right sign and were 33% too small, but are too few for a test. No shift at a vacancy or a hydride was checked. Sites with no such form, which can be most of them, give no value. Two sites that lead to one form count once, and a quantity is over those that have it in all its methods. The methods share their atoms, so they can agree on a difference that is only the sample's scatter."], "members": [{"member": "In:Ga:Zn = 1:1:0, cooled at 10 K/ps", "note": "Over 11 values, with a standard error of about 0.14. In 4, the form leaves a lasting rearrangement of the film. In 5, the form lies over another that a wider search found at its site.", "r²SCAN": 0.11, "LAK": 0.11, "HSE06": 0.12}, {"member": "In:Ga:Zn = 1:1:1, cooled at 10 K/ps", "note": "Over 11 values, with a standard error of about 0.12. In 5, the form leaves a lasting rearrangement of the film. In 1, the form lies over another that a wider search found at its site.", "r²SCAN": 0.49, "LAK": 0.49, "HSE06": 0.54}, {"member": "In:Ga:Zn = 1:1:2, cooled at 30 K/ps", "note": "Over 6 values, with a standard error of about 0.12. In 5, the form leaves a lasting rearrangement of the film. In 1, the form relaxes to another structure in HSE06. In 1, the form lies over another that a wider search found at its site.", "r²SCAN": 0.53, "LAK": 0.54, "HSE06": 0.59}], "agreement": {"margin": 0.2, "all methods": {"on_each_member's_sign": {"agree": 2, "disagree": 0, "too_close_to_tell": 1}, "on_each_pair's_order": {"agree": 2, "disagree": 0, "too_close_to_tell": 1}}, "LAK against r²SCAN": {"on_each_member's_sign": {"agree": 2, "disagree": 0, "too_close_to_tell": 1}, "on_each_pair's_order": {"agree": 2, "disagree": 0, "too_close_to_tell": 1}, "mean_difference": 0.00333, "mean_absolute_difference_as_percent_of_the_mean_size": 0.9, "mean_absolute_difference_in_changes_between_members_as_percent_of_their_mean_size": 2.4}, "HSE06 against r²SCAN": {"on_each_member's_sign": {"agree": 2, "disagree": 0, "too_close_to_tell": 1}, "on_each_pair's_order": {"agree": 2, "disagree": 0, "too_close_to_tell": 1}, "mean_difference": 0.04, "mean_absolute_difference_as_percent_of_the_mean_size": 10.6, "mean_absolute_difference_in_changes_between_members_as_percent_of_their_mean_size": 11.9}}}, {"quantity": "the mean over a film of the In 3d shift of a metal with a share of the trapped electrons at charge 0, with the hole, in eV", "methods_and_checks": ["Plane-wave PAW DFT in VASP 6.6.1, with the potentials In_d, Ga_d_GW, Zn, O and H, at 450 eV, in a periodic amorphous cell of about 72 metal atoms, made self-consistent at the one k-point (¼, ¼, ¼). Each run begins with a rough one in PBEsol, which in a charged cell gives a BRMIX warning, as it starts from neutral atoms. Every run is a single point at a structure that r²SCAN relaxed in our DFT code, in a cell that a learned potential had quenched. A defect's structure is a minimum from a search about one site. It needn't be the lowest there, nor its charge the stable one. The cell has one defect for about 100 O, and a uniform background cancels any charge. Its O are matched to the perfect film's by the least movement, which also names any vacant site, and a distance from the defect is from the nearest of that site and its H. r²SCAN and LAK are meta-GGAs, and HSE06 is a screened hybrid. A shift is a core electron's binding energy, as XPS sees it, less its element's mean in the perfect cell. An initial-state shift has no hole, and is that of the depth of r²SCAN's 1s level, for the metals too. A shift with the hole comes from the cost in total energy of taking an electron from one atom's O 1s, In 3d, Ga 2p or Zn 2p shell and out of the cell, while the valence electrons relax, without spin, and the atoms and the other core electrons are held. That cost less the 1s level's depth is set against its mean over eight O, or two atoms of that metal, drawn at random from the perfect cell, and the difference is added to the initial-state shift. A defect's cell is aligned with the perfect one on the levels of the half of the atoms that lie furthest from the defect. The atoms described are any hydroxyl's O, the nearest metal to any H on metal and, where electrons are trapped, the nearby metal or pair of metals whose spheres gain most s electrons in r²SCAN. Beside an H, those must also match the metals that hold the electrons in our DFT code. If that leaves no O or no metal, the most changed one is added, which is that within 4 Å whose 1s level the defect moves most, up or down. In, Ga and Zn count as bonded to O within 2.65, 2.35 and 2.5 Å, and to H within 2.45, 2.2 and 2.25, and H to O within 1.3. An initial-state shift can have the wrong sign beside a defect: in our first 450 or so defects, r²SCAN's hole added 0.4 to 1.0 eV at a hydroxyl, and took 0.3 to 1.0 eV from a metal with trapped electrons, 0.2 ± 0.1 from a hydride's metal and 0.1 ± 0.2 from an O beside a vacancy. Beside a charged defect that was alone, with no free carriers, the shifts would be roughly 0.2 eV higher for each positive charge and lower for each negative one, which can be 100% of them, and that isn't added. The few drawn atoms leave the zero of the shifts with a hole unsure by about 0.04 eV, or 8% of a shift of 0.5 eV. In five defects' cells, a cutoff of 600 eV or four k-points moved r²SCAN's shifts by at most 0.01 eV, or 2% of their mean size. Between gases, such shifts were within about 5% of those of PySCF with all electrons, though each metal had only two or three gases. No larger cell was tried, and no second code has repeated a film. Against hydroxyls' measured O 1s shifts in eight crystalline hydroxides and oxyhydroxides, r²SCAN's were 14% (0.16 eV) off on average, mostly too small, which passes our bar of 25%. LAK's and HSE06's were 12% off. In amorphous InGaZnO₄, ZnGa₂O₄ and ZnAl₂O₄, seven separations of O 1s from a metal's line, less the same in that metal's own oxide, were 92% (0.23 eV) off in r²SCAN, which misses that bar, though the sources themselves scatter by 0.1 to 0.3 eV. The shifts of metal–metal bonds in GaSe and InSe had the right sign and were 33% too small, but are too few for a test. No shift at a vacancy or a hydride was checked. Sites with no such form, which can be most of them, give no value. Two sites that lead to one form count once, and a quantity is over those that have it in all its methods. The methods share their atoms, so they can agree on a difference that is only the sample's scatter."], "members": [{"member": "In:Ga:Zn = 1:1:0, cooled at 10 K/ps", "note": "Over 30 values, with a standard error of about 0.05. In 1, the form is shallow in r²SCAN, and may ionise in a larger cell. In 4, the form leaves a lasting rearrangement of the film. In 1, the form relaxes to another structure in HSE06.", "r²SCAN": -0.31, "LAK": -0.32, "HSE06": -0.36}, {"member": "In:Ga:Zn = 1:1:1, cooled at 10 K/ps", "note": "Over 50 values, with a standard error of about 0.04. In 3, the form is shallow in r²SCAN, and may ionise in a larger cell. In 3, the form leaves a lasting rearrangement of the film.", "r²SCAN": -0.34, "LAK": -0.35, "HSE06": -0.4}, {"member": "In:Ga:Zn = 1:1:2, cooled at 30 K/ps", "note": "Over 17 values, with a standard error of about 0.05. In 1, the form relaxes to another structure in HSE06. In 1, the form is shallow in r²SCAN, and may ionise in a larger cell. In 2, the form leaves a lasting rearrangement of the film.", "r²SCAN": -0.27, "LAK": -0.28, "HSE06": -0.32}, {"member": "In:Ga:Zn = 1:1:4, cooled at 10 K/ps", "note": "Over 8 values, with a standard error of about 0.11. In 3, the form is shallow in r²SCAN, and may ionise in a larger cell.", "r²SCAN": -0.39, "LAK": -0.41, "HSE06": -0.46}], "agreement": {"margin": 0.16, "all methods": {"on_each_member's_sign": {"agree": 4, "disagree": 0}, "on_each_pair's_order": {"agree": 0, "disagree": 0, "too_close_to_tell": 6}}, "LAK against r²SCAN": {"on_each_member's_sign": {"agree": 4, "disagree": 0}, "on_each_pair's_order": {"agree": 0, "disagree": 0, "too_close_to_tell": 6}, "mean_difference": -0.0125, "mean_absolute_difference_as_percent_of_the_mean_size": 3.8, "mean_absolute_difference_in_changes_between_members_as_percent_of_their_mean_size": null}, "HSE06 against r²SCAN": {"on_each_member's_sign": {"agree": 4, "disagree": 0}, "on_each_pair's_order": {"agree": 0, "disagree": 0, "too_close_to_tell": 6}, "mean_difference": -0.0575, "mean_absolute_difference_as_percent_of_the_mean_size": 17.6, "mean_absolute_difference_in_changes_between_members_as_percent_of_their_mean_size": null}}}, {"quantity": "the mean over a film of the In 3d shift of the most changed metal within 4 Å at charge +2, with the hole, in eV", "methods_and_checks": ["Plane-wave PAW DFT in VASP 6.6.1, with the potentials In_d, Ga_d_GW, Zn, O and H, at 450 eV, in a periodic amorphous cell of about 72 metal atoms, made self-consistent at the one k-point (¼, ¼, ¼). Each run begins with a rough one in PBEsol, which in a charged cell gives a BRMIX warning, as it starts from neutral atoms. Every run is a single point at a structure that r²SCAN relaxed in our DFT code, in a cell that a learned potential had quenched. A defect's structure is a minimum from a search about one site. It needn't be the lowest there, nor its charge the stable one. The cell has one defect for about 100 O, and a uniform background cancels any charge. Its O are matched to the perfect film's by the least movement, which also names any vacant site, and a distance from the defect is from the nearest of that site and its H. r²SCAN and LAK are meta-GGAs, and HSE06 is a screened hybrid. A shift is a core electron's binding energy, as XPS sees it, less its element's mean in the perfect cell. An initial-state shift has no hole, and is that of the depth of r²SCAN's 1s level, for the metals too. A shift with the hole comes from the cost in total energy of taking an electron from one atom's O 1s, In 3d, Ga 2p or Zn 2p shell and out of the cell, while the valence electrons relax, without spin, and the atoms and the other core electrons are held. That cost less the 1s level's depth is set against its mean over eight O, or two atoms of that metal, drawn at random from the perfect cell, and the difference is added to the initial-state shift. A defect's cell is aligned with the perfect one on the levels of the half of the atoms that lie furthest from the defect. The atoms described are any hydroxyl's O, the nearest metal to any H on metal and, where electrons are trapped, the nearby metal or pair of metals whose spheres gain most s electrons in r²SCAN. Beside an H, those must also match the metals that hold the electrons in our DFT code. If that leaves no O or no metal, the most changed one is added, which is that within 4 Å whose 1s level the defect moves most, up or down. In, Ga and Zn count as bonded to O within 2.65, 2.35 and 2.5 Å, and to H within 2.45, 2.2 and 2.25, and H to O within 1.3. An initial-state shift can have the wrong sign beside a defect: in our first 450 or so defects, r²SCAN's hole added 0.4 to 1.0 eV at a hydroxyl, and took 0.3 to 1.0 eV from a metal with trapped electrons, 0.2 ± 0.1 from a hydride's metal and 0.1 ± 0.2 from an O beside a vacancy. Beside a charged defect that was alone, with no free carriers, the shifts would be roughly 0.2 eV higher for each positive charge and lower for each negative one, which can be 100% of them, and that isn't added. The few drawn atoms leave the zero of the shifts with a hole unsure by about 0.04 eV, or 8% of a shift of 0.5 eV. In five defects' cells, a cutoff of 600 eV or four k-points moved r²SCAN's shifts by at most 0.01 eV, or 2% of their mean size. Between gases, such shifts were within about 5% of those of PySCF with all electrons, though each metal had only two or three gases. No larger cell was tried, and no second code has repeated a film. Against hydroxyls' measured O 1s shifts in eight crystalline hydroxides and oxyhydroxides, r²SCAN's were 14% (0.16 eV) off on average, mostly too small, which passes our bar of 25%. LAK's and HSE06's were 12% off. In amorphous InGaZnO₄, ZnGa₂O₄ and ZnAl₂O₄, seven separations of O 1s from a metal's line, less the same in that metal's own oxide, were 92% (0.23 eV) off in r²SCAN, which misses that bar, though the sources themselves scatter by 0.1 to 0.3 eV. The shifts of metal–metal bonds in GaSe and InSe had the right sign and were 33% too small, but are too few for a test. No shift at a vacancy or a hydride was checked. Sites with no such form, which can be most of them, give no value. Two sites that lead to one form count once, and a quantity is over those that have it in all its methods. The methods share their atoms, so they can agree on a difference that is only the sample's scatter."], "members": [{"member": "In:Ga:Zn = 1:1:0, cooled at 10 K/ps", "note": "Over 27 values, with a standard error of about 0.07. In 8, the form leaves a lasting rearrangement of the film. In 7, the form lies over another that a wider search found at its site. In 1, the form relaxes to another structure in HSE06.", "r²SCAN": 0.29, "LAK": 0.29, "HSE06": 0.33}, {"member": "In:Ga:Zn = 1:1:1, cooled at 10 K/ps", "note": "Over 24 values, with a standard error of about 0.05. In 5, the form leaves a lasting rearrangement of the film. In 3, the form lies over another that a wider search found at its site.", "r²SCAN": 0.41, "LAK": 0.41, "HSE06": 0.46}, {"member": "In:Ga:Zn = 1:1:2, cooled at 30 K/ps", "note": "Over 7 values, with a standard error of about 0.17. In 5, the form leaves a lasting rearrangement of the film.", "r²SCAN": 0.23, "LAK": 0.22, "HSE06": 0.29}, {"member": "In:Ga:Zn = 1:1:4, cooled at 10 K/ps", "note": "Over 6 values, with a standard error of about 0.06. In 2, the form leaves a lasting rearrangement of the film.", "r²SCAN": 0.43, "LAK": 0.44, "HSE06": 0.5}], "agreement": {"margin": 0.24, "all methods": {"on_each_member's_sign": {"agree": 3, "disagree": 0, "too_close_to_tell": 1}, "on_each_pair's_order": {"agree": 0, "disagree": 0, "too_close_to_tell": 6}}, "LAK against r²SCAN": {"on_each_member's_sign": {"agree": 3, "disagree": 0, "too_close_to_tell": 1}, "on_each_pair's_order": {"agree": 0, "disagree": 0, "too_close_to_tell": 6}, "mean_difference": 0.0, "mean_absolute_difference_as_percent_of_the_mean_size": 1.5, "mean_absolute_difference_in_changes_between_members_as_percent_of_their_mean_size": null}, "HSE06 against r²SCAN": {"on_each_member's_sign": {"agree": 3, "disagree": 0, "too_close_to_tell": 1}, "on_each_pair's_order": {"agree": 0, "disagree": 0, "too_close_to_tell": 6}, "mean_difference": 0.055, "mean_absolute_difference_as_percent_of_the_mean_size": 16.2, "mean_absolute_difference_in_changes_between_members_as_percent_of_their_mean_size": null}}}, {"quantity": "the mean over a film of the O 1s shift of the most changed O within 4 Å at charge +2, with the hole, in eV", "methods_and_checks": ["Plane-wave PAW DFT in VASP 6.6.1, with the potentials In_d, Ga_d_GW, Zn, O and H, at 450 eV, in a periodic amorphous cell of about 72 metal atoms, made self-consistent at the one k-point (¼, ¼, ¼). Each run begins with a rough one in PBEsol, which in a charged cell gives a BRMIX warning, as it starts from neutral atoms. Every run is a single point at a structure that r²SCAN relaxed in our DFT code, in a cell that a learned potential had quenched. A defect's structure is a minimum from a search about one site. It needn't be the lowest there, nor its charge the stable one. The cell has one defect for about 100 O, and a uniform background cancels any charge. Its O are matched to the perfect film's by the least movement, which also names any vacant site, and a distance from the defect is from the nearest of that site and its H. r²SCAN and LAK are meta-GGAs, and HSE06 is a screened hybrid. A shift is a core electron's binding energy, as XPS sees it, less its element's mean in the perfect cell. An initial-state shift has no hole, and is that of the depth of r²SCAN's 1s level, for the metals too. A shift with the hole comes from the cost in total energy of taking an electron from one atom's O 1s, In 3d, Ga 2p or Zn 2p shell and out of the cell, while the valence electrons relax, without spin, and the atoms and the other core electrons are held. That cost less the 1s level's depth is set against its mean over eight O, or two atoms of that metal, drawn at random from the perfect cell, and the difference is added to the initial-state shift. A defect's cell is aligned with the perfect one on the levels of the half of the atoms that lie furthest from the defect. The atoms described are any hydroxyl's O, the nearest metal to any H on metal and, where electrons are trapped, the nearby metal or pair of metals whose spheres gain most s electrons in r²SCAN. Beside an H, those must also match the metals that hold the electrons in our DFT code. If that leaves no O or no metal, the most changed one is added, which is that within 4 Å whose 1s level the defect moves most, up or down. In, Ga and Zn count as bonded to O within 2.65, 2.35 and 2.5 Å, and to H within 2.45, 2.2 and 2.25, and H to O within 1.3. An initial-state shift can have the wrong sign beside a defect: in our first 450 or so defects, r²SCAN's hole added 0.4 to 1.0 eV at a hydroxyl, and took 0.3 to 1.0 eV from a metal with trapped electrons, 0.2 ± 0.1 from a hydride's metal and 0.1 ± 0.2 from an O beside a vacancy. Beside a charged defect that was alone, with no free carriers, the shifts would be roughly 0.2 eV higher for each positive charge and lower for each negative one, which can be 100% of them, and that isn't added. The few drawn atoms leave the zero of the shifts with a hole unsure by about 0.04 eV, or 8% of a shift of 0.5 eV. In five defects' cells, a cutoff of 600 eV or four k-points moved r²SCAN's shifts by at most 0.01 eV, or 2% of their mean size. Between gases, such shifts were within about 5% of those of PySCF with all electrons, though each metal had only two or three gases. No larger cell was tried, and no second code has repeated a film. Against hydroxyls' measured O 1s shifts in eight crystalline hydroxides and oxyhydroxides, r²SCAN's were 14% (0.16 eV) off on average, mostly too small, which passes our bar of 25%. LAK's and HSE06's were 12% off. In amorphous InGaZnO₄, ZnGa₂O₄ and ZnAl₂O₄, seven separations of O 1s from a metal's line, less the same in that metal's own oxide, were 92% (0.23 eV) off in r²SCAN, which misses that bar, though the sources themselves scatter by 0.1 to 0.3 eV. The shifts of metal–metal bonds in GaSe and InSe had the right sign and were 33% too small, but are too few for a test. No shift at a vacancy or a hydride was checked. Sites with no such form, which can be most of them, give no value. Two sites that lead to one form count once, and a quantity is over those that have it in all its methods. The methods share their atoms, so they can agree on a difference that is only the sample's scatter."], "members": [{"member": "In:Ga:Zn = 1:1:0, cooled at 10 K/ps", "note": "Over 38 values, with a standard error of about 0.08. In 12, the form leaves a lasting rearrangement of the film. In 12, the form lies over another that a wider search found at its site. In 1, the form relaxes to another structure in HSE06.", "r²SCAN": 0.33, "LAK": 0.34, "HSE06": 0.34}, {"member": "In:Ga:Zn = 1:1:1, cooled at 10 K/ps", "note": "Over 71 values, with a standard error of about 0.05. In 12, the form lies over another that a wider search found at its site. In 19, the form leaves a lasting rearrangement of the film.", "r²SCAN": 0.36, "LAK": 0.37, "HSE06": 0.38}, {"member": "In:Ga:Zn = 1:1:2, cooled at 30 K/ps", "note": "Over 35 values, with a standard error of about 0.08. In 18, the form leaves a lasting rearrangement of the film. In 1, the form relaxes to another structure in HSE06. In 6, the form lies over another that a wider search found at its site.", "r²SCAN": 0.33, "LAK": 0.34, "HSE06": 0.35}, {"member": "In:Ga:Zn = 1:1:4, cooled at 10 K/ps", "note": "Over 24 values, with a standard error of about 0.09. In 6, the form leaves a lasting rearrangement of the film. In 2, the form lies over another that a wider search found at its site.", "r²SCAN": 0.38, "LAK": 0.4, "HSE06": 0.41}], "agreement": {"margin": 0.13, "all methods": {"on_each_member's_sign": {"agree": 4, "disagree": 0}, "on_each_pair's_order": {"agree": 0, "disagree": 0, "too_close_to_tell": 6}}, "LAK against r²SCAN": {"on_each_member's_sign": {"agree": 4, "disagree": 0}, "on_each_pair's_order": {"agree": 0, "disagree": 0, "too_close_to_tell": 6}, "mean_difference": 0.0125, "mean_absolute_difference_as_percent_of_the_mean_size": 3.6, "mean_absolute_difference_in_changes_between_members_as_percent_of_their_mean_size": null}, "HSE06 against r²SCAN": {"on_each_member's_sign": {"agree": 4, "disagree": 0}, "on_each_pair's_order": {"agree": 0, "disagree": 0, "too_close_to_tell": 6}, "mean_difference": 0.02, "mean_absolute_difference_as_percent_of_the_mean_size": 5.7, "mean_absolute_difference_in_changes_between_members_as_percent_of_their_mean_size": null}}}, {"quantity": "the mean over a film of the O 1s shift of the most changed O within 4 Å at charge 0, with the hole, in eV", "methods_and_checks": ["Plane-wave PAW DFT in VASP 6.6.1, with the potentials In_d, Ga_d_GW, Zn, O and H, at 450 eV, in a periodic amorphous cell of about 72 metal atoms, made self-consistent at the one k-point (¼, ¼, ¼). Each run begins with a rough one in PBEsol, which in a charged cell gives a BRMIX warning, as it starts from neutral atoms. Every run is a single point at a structure that r²SCAN relaxed in our DFT code, in a cell that a learned potential had quenched. A defect's structure is a minimum from a search about one site. It needn't be the lowest there, nor its charge the stable one. The cell has one defect for about 100 O, and a uniform background cancels any charge. Its O are matched to the perfect film's by the least movement, which also names any vacant site, and a distance from the defect is from the nearest of that site and its H. r²SCAN and LAK are meta-GGAs, and HSE06 is a screened hybrid. A shift is a core electron's binding energy, as XPS sees it, less its element's mean in the perfect cell. An initial-state shift has no hole, and is that of the depth of r²SCAN's 1s level, for the metals too. A shift with the hole comes from the cost in total energy of taking an electron from one atom's O 1s, In 3d, Ga 2p or Zn 2p shell and out of the cell, while the valence electrons relax, without spin, and the atoms and the other core electrons are held. That cost less the 1s level's depth is set against its mean over eight O, or two atoms of that metal, drawn at random from the perfect cell, and the difference is added to the initial-state shift. A defect's cell is aligned with the perfect one on the levels of the half of the atoms that lie furthest from the defect. The atoms described are any hydroxyl's O, the nearest metal to any H on metal and, where electrons are trapped, the nearby metal or pair of metals whose spheres gain most s electrons in r²SCAN. Beside an H, those must also match the metals that hold the electrons in our DFT code. If that leaves no O or no metal, the most changed one is added, which is that within 4 Å whose 1s level the defect moves most, up or down. In, Ga and Zn count as bonded to O within 2.65, 2.35 and 2.5 Å, and to H within 2.45, 2.2 and 2.25, and H to O within 1.3. An initial-state shift can have the wrong sign beside a defect: in our first 450 or so defects, r²SCAN's hole added 0.4 to 1.0 eV at a hydroxyl, and took 0.3 to 1.0 eV from a metal with trapped electrons, 0.2 ± 0.1 from a hydride's metal and 0.1 ± 0.2 from an O beside a vacancy. Beside a charged defect that was alone, with no free carriers, the shifts would be roughly 0.2 eV higher for each positive charge and lower for each negative one, which can be 100% of them, and that isn't added. The few drawn atoms leave the zero of the shifts with a hole unsure by about 0.04 eV, or 8% of a shift of 0.5 eV. In five defects' cells, a cutoff of 600 eV or four k-points moved r²SCAN's shifts by at most 0.01 eV, or 2% of their mean size. Between gases, such shifts were within about 5% of those of PySCF with all electrons, though each metal had only two or three gases. No larger cell was tried, and no second code has repeated a film. Against hydroxyls' measured O 1s shifts in eight crystalline hydroxides and oxyhydroxides, r²SCAN's were 14% (0.16 eV) off on average, mostly too small, which passes our bar of 25%. LAK's and HSE06's were 12% off. In amorphous InGaZnO₄, ZnGa₂O₄ and ZnAl₂O₄, seven separations of O 1s from a metal's line, less the same in that metal's own oxide, were 92% (0.23 eV) off in r²SCAN, which misses that bar, though the sources themselves scatter by 0.1 to 0.3 eV. The shifts of metal–metal bonds in GaSe and InSe had the right sign and were 33% too small, but are too few for a test. No shift at a vacancy or a hydride was checked. Sites with no such form, which can be most of them, give no value. Two sites that lead to one form count once, and a quantity is over those that have it in all its methods. The methods share their atoms, so they can agree on a difference that is only the sample's scatter."], "members": [{"member": "In:Ga:Zn = 1:1:0, cooled at 10 K/ps", "note": "Over 32 values, with a standard error of about 0.09. In 1, the form is shallow in r²SCAN, and may ionise in a larger cell. In 4, the form leaves a lasting rearrangement of the film. In 1, the form relaxes to another structure in HSE06.", "r²SCAN": -0.05, "LAK": -0.07, "HSE06": -0.07}, {"member": "In:Ga:Zn = 1:1:1, cooled at 10 K/ps", "note": "Over 64 values, with a standard error of about 0.06. In 6, the form is shallow in r²SCAN, and may ionise in a larger cell. In 7, the form leaves a lasting rearrangement of the film.", "r²SCAN": -0.07, "LAK": -0.08, "HSE06": -0.09}, {"member": "In:Ga:Zn = 1:1:2, cooled at 30 K/ps", "note": "Over 32 values, with a standard error of about 0.08. In 6, the form leaves a lasting rearrangement of the film. In 1, the form relaxes to another structure in HSE06. In 1, the form is shallow in r²SCAN, and may ionise in a larger cell.", "r²SCAN": -0.06, "LAK": -0.07, "HSE06": -0.08}, {"member": "In:Ga:Zn = 1:1:4, cooled at 10 K/ps", "note": "Over 25 values, with a standard error of about 0.07. In 2, the form is shallow in r²SCAN, and may ionise in a larger cell. In 1, the form lies over another that a wider search found at its site. In 2, the form leaves a lasting rearrangement of the film.", "r²SCAN": 0.01, "LAK": 0.0, "HSE06": 0.01}], "agreement": {"margin": 0.13, "all methods": {"on_each_member's_sign": {"agree": 0, "disagree": 0, "too_close_to_tell": 4}, "on_each_pair's_order": {"agree": 0, "disagree": 0, "too_close_to_tell": 6}}, "LAK against r²SCAN": {"on_each_member's_sign": {"agree": 0, "disagree": 0, "too_close_to_tell": 4}, "on_each_pair's_order": {"agree": 0, "disagree": 0, "too_close_to_tell": 6}, "mean_difference": -0.0125, "mean_absolute_difference_as_percent_of_the_mean_size": null, "mean_absolute_difference_in_changes_between_members_as_percent_of_their_mean_size": null}, "HSE06 against r²SCAN": {"on_each_member's_sign": {"agree": 0, "disagree": 0, "too_close_to_tell": 4}, "on_each_pair's_order": {"agree": 0, "disagree": 0, "too_close_to_tell": 6}, "mean_difference": -0.015, "mean_absolute_difference_as_percent_of_the_mean_size": null, "mean_absolute_difference_in_changes_between_members_as_percent_of_their_mean_size": null}}}, {"quantity": "the mean over a film of the change from the perfect film in the mean initial-state shift of the O within 4 Å of the defect at charge +2, in eV", "methods_and_checks": ["Plane-wave PAW DFT in VASP 6.6.1, with the potentials In_d, Ga_d_GW, Zn, O and H, at 450 eV, in a periodic amorphous cell of about 72 metal atoms, made self-consistent at the one k-point (¼, ¼, ¼). Each run begins with a rough one in PBEsol, which in a charged cell gives a BRMIX warning, as it starts from neutral atoms. Every run is a single point at a structure that r²SCAN relaxed in our DFT code, in a cell that a learned potential had quenched. A defect's structure is a minimum from a search about one site. It needn't be the lowest there, nor its charge the stable one. The cell has one defect for about 100 O, and a uniform background cancels any charge. Its O are matched to the perfect film's by the least movement, which also names any vacant site, and a distance from the defect is from the nearest of that site and its H. r²SCAN and LAK are meta-GGAs, and HSE06 is a screened hybrid. A shift is a core electron's binding energy, as XPS sees it, less its element's mean in the perfect cell. An initial-state shift has no hole, and is that of the depth of r²SCAN's 1s level, for the metals too. A shift with the hole comes from the cost in total energy of taking an electron from one atom's O 1s, In 3d, Ga 2p or Zn 2p shell and out of the cell, while the valence electrons relax, without spin, and the atoms and the other core electrons are held. That cost less the 1s level's depth is set against its mean over eight O, or two atoms of that metal, drawn at random from the perfect cell, and the difference is added to the initial-state shift. A defect's cell is aligned with the perfect one on the levels of the half of the atoms that lie furthest from the defect. The atoms described are any hydroxyl's O, the nearest metal to any H on metal and, where electrons are trapped, the nearby metal or pair of metals whose spheres gain most s electrons in r²SCAN. Beside an H, those must also match the metals that hold the electrons in our DFT code. If that leaves no O or no metal, the most changed one is added, which is that within 4 Å whose 1s level the defect moves most, up or down. In, Ga and Zn count as bonded to O within 2.65, 2.35 and 2.5 Å, and to H within 2.45, 2.2 and 2.25, and H to O within 1.3. An initial-state shift can have the wrong sign beside a defect: in our first 450 or so defects, r²SCAN's hole added 0.4 to 1.0 eV at a hydroxyl, and took 0.3 to 1.0 eV from a metal with trapped electrons, 0.2 ± 0.1 from a hydride's metal and 0.1 ± 0.2 from an O beside a vacancy. Beside a charged defect that was alone, with no free carriers, the shifts would be roughly 0.2 eV higher for each positive charge and lower for each negative one, which can be 100% of them, and that isn't added. The few drawn atoms leave the zero of the shifts with a hole unsure by about 0.04 eV, or 8% of a shift of 0.5 eV. In five defects' cells, a cutoff of 600 eV or four k-points moved r²SCAN's shifts by at most 0.01 eV, or 2% of their mean size. Between gases, such shifts were within about 5% of those of PySCF with all electrons, though each metal had only two or three gases. No larger cell was tried, and no second code has repeated a film. Against hydroxyls' measured O 1s shifts in eight crystalline hydroxides and oxyhydroxides, r²SCAN's were 14% (0.16 eV) off on average, mostly too small, which passes our bar of 25%. LAK's and HSE06's were 12% off. In amorphous InGaZnO₄, ZnGa₂O₄ and ZnAl₂O₄, seven separations of O 1s from a metal's line, less the same in that metal's own oxide, were 92% (0.23 eV) off in r²SCAN, which misses that bar, though the sources themselves scatter by 0.1 to 0.3 eV. The shifts of metal–metal bonds in GaSe and InSe had the right sign and were 33% too small, but are too few for a test. No shift at a vacancy or a hydride was checked. Sites with no such form, which can be most of them, give no value. Two sites that lead to one form count once, and a quantity is over those that have it in all its methods. The methods share their atoms, so they can agree on a difference that is only the sample's scatter."], "members": [{"member": "In:Ga:Zn = 1:1:0, cooled at 10 K/ps", "note": "Over 38 values, with a standard error of about 0.02. In 12, the form leaves a lasting rearrangement of the film. In 12, the form lies over another that a wider search found at its site. In 1, the form relaxes to another structure in HSE06.", "r²SCAN": 0.16}, {"member": "In:Ga:Zn = 1:1:1, cooled at 10 K/ps", "note": "Over 71 values, with a standard error of about 0.02. In 12, the form lies over another that a wider search found at its site. In 19, the form leaves a lasting rearrangement of the film.", "r²SCAN": 0.19}, {"member": "In:Ga:Zn = 1:1:2, cooled at 30 K/ps", "note": "Over 35 values, with a standard error of about 0.03. In 18, the form leaves a lasting rearrangement of the film. In 1, the form relaxes to another structure in HSE06. In 6, the form lies over another that a wider search found at its site.", "r²SCAN": 0.21}, {"member": "In:Ga:Zn = 1:1:4, cooled at 10 K/ps", "note": "Over 24 values, with a standard error of about 0.03. In 6, the form leaves a lasting rearrangement of the film. In 2, the form lies over another that a wider search found at its site.", "r²SCAN": 0.19}]}, {"quantity": "the mean over a film of the change from the perfect film in the mean initial-state shift of the O within 4 Å of the defect at charge 0, in eV", "methods_and_checks": ["Plane-wave PAW DFT in VASP 6.6.1, with the potentials In_d, Ga_d_GW, Zn, O and H, at 450 eV, in a periodic amorphous cell of about 72 metal atoms, made self-consistent at the one k-point (¼, ¼, ¼). Each run begins with a rough one in PBEsol, which in a charged cell gives a BRMIX warning, as it starts from neutral atoms. Every run is a single point at a structure that r²SCAN relaxed in our DFT code, in a cell that a learned potential had quenched. A defect's structure is a minimum from a search about one site. It needn't be the lowest there, nor its charge the stable one. The cell has one defect for about 100 O, and a uniform background cancels any charge. Its O are matched to the perfect film's by the least movement, which also names any vacant site, and a distance from the defect is from the nearest of that site and its H. r²SCAN and LAK are meta-GGAs, and HSE06 is a screened hybrid. A shift is a core electron's binding energy, as XPS sees it, less its element's mean in the perfect cell. An initial-state shift has no hole, and is that of the depth of r²SCAN's 1s level, for the metals too. A shift with the hole comes from the cost in total energy of taking an electron from one atom's O 1s, In 3d, Ga 2p or Zn 2p shell and out of the cell, while the valence electrons relax, without spin, and the atoms and the other core electrons are held. That cost less the 1s level's depth is set against its mean over eight O, or two atoms of that metal, drawn at random from the perfect cell, and the difference is added to the initial-state shift. A defect's cell is aligned with the perfect one on the levels of the half of the atoms that lie furthest from the defect. The atoms described are any hydroxyl's O, the nearest metal to any H on metal and, where electrons are trapped, the nearby metal or pair of metals whose spheres gain most s electrons in r²SCAN. Beside an H, those must also match the metals that hold the electrons in our DFT code. If that leaves no O or no metal, the most changed one is added, which is that within 4 Å whose 1s level the defect moves most, up or down. In, Ga and Zn count as bonded to O within 2.65, 2.35 and 2.5 Å, and to H within 2.45, 2.2 and 2.25, and H to O within 1.3. An initial-state shift can have the wrong sign beside a defect: in our first 450 or so defects, r²SCAN's hole added 0.4 to 1.0 eV at a hydroxyl, and took 0.3 to 1.0 eV from a metal with trapped electrons, 0.2 ± 0.1 from a hydride's metal and 0.1 ± 0.2 from an O beside a vacancy. Beside a charged defect that was alone, with no free carriers, the shifts would be roughly 0.2 eV higher for each positive charge and lower for each negative one, which can be 100% of them, and that isn't added. The few drawn atoms leave the zero of the shifts with a hole unsure by about 0.04 eV, or 8% of a shift of 0.5 eV. In five defects' cells, a cutoff of 600 eV or four k-points moved r²SCAN's shifts by at most 0.01 eV, or 2% of their mean size. Between gases, such shifts were within about 5% of those of PySCF with all electrons, though each metal had only two or three gases. No larger cell was tried, and no second code has repeated a film. Against hydroxyls' measured O 1s shifts in eight crystalline hydroxides and oxyhydroxides, r²SCAN's were 14% (0.16 eV) off on average, mostly too small, which passes our bar of 25%. LAK's and HSE06's were 12% off. In amorphous InGaZnO₄, ZnGa₂O₄ and ZnAl₂O₄, seven separations of O 1s from a metal's line, less the same in that metal's own oxide, were 92% (0.23 eV) off in r²SCAN, which misses that bar, though the sources themselves scatter by 0.1 to 0.3 eV. The shifts of metal–metal bonds in GaSe and InSe had the right sign and were 33% too small, but are too few for a test. No shift at a vacancy or a hydride was checked. Sites with no such form, which can be most of them, give no value. Two sites that lead to one form count once, and a quantity is over those that have it in all its methods. The methods share their atoms, so they can agree on a difference that is only the sample's scatter."], "members": [{"member": "In:Ga:Zn = 1:1:0, cooled at 10 K/ps", "note": "Over 32 values, with a standard error of about 0.01. In 1, the form is shallow in r²SCAN, and may ionise in a larger cell. In 4, the form leaves a lasting rearrangement of the film. In 1, the form relaxes to another structure in HSE06.", "r²SCAN": 0.01}, {"member": "In:Ga:Zn = 1:1:1, cooled at 10 K/ps", "note": "Over 64 values, with a standard error of about 0.010. In 6, the form is shallow in r²SCAN, and may ionise in a larger cell. In 7, the form leaves a lasting rearrangement of the film.", "r²SCAN": 0.03}, {"member": "In:Ga:Zn = 1:1:2, cooled at 30 K/ps", "note": "Over 32 values, with a standard error of about 0.01. In 6, the form leaves a lasting rearrangement of the film. In 1, the form relaxes to another structure in HSE06. In 1, the form is shallow in r²SCAN, and may ionise in a larger cell.", "r²SCAN": 0.01}, {"member": "In:Ga:Zn = 1:1:4, cooled at 10 K/ps", "note": "Over 25 values, with a standard error of about 0.02. In 2, the form is shallow in r²SCAN, and may ionise in a larger cell. In 1, the form lies over another that a wider search found at its site. In 2, the form leaves a lasting rearrangement of the film.", "r²SCAN": 0.01}]}, {"quantity": "the mean over a film of the change from the perfect film in the number of the cell's O with an initial-state shift of over +0.8 eV at charge +2", "methods_and_checks": ["Plane-wave PAW DFT in VASP 6.6.1, with the potentials In_d, Ga_d_GW, Zn, O and H, at 450 eV, in a periodic amorphous cell of about 72 metal atoms, made self-consistent at the one k-point (¼, ¼, ¼). Each run begins with a rough one in PBEsol, which in a charged cell gives a BRMIX warning, as it starts from neutral atoms. Every run is a single point at a structure that r²SCAN relaxed in our DFT code, in a cell that a learned potential had quenched. A defect's structure is a minimum from a search about one site. It needn't be the lowest there, nor its charge the stable one. The cell has one defect for about 100 O, and a uniform background cancels any charge. Its O are matched to the perfect film's by the least movement, which also names any vacant site, and a distance from the defect is from the nearest of that site and its H. r²SCAN and LAK are meta-GGAs, and HSE06 is a screened hybrid. A shift is a core electron's binding energy, as XPS sees it, less its element's mean in the perfect cell. An initial-state shift has no hole, and is that of the depth of r²SCAN's 1s level, for the metals too. A shift with the hole comes from the cost in total energy of taking an electron from one atom's O 1s, In 3d, Ga 2p or Zn 2p shell and out of the cell, while the valence electrons relax, without spin, and the atoms and the other core electrons are held. That cost less the 1s level's depth is set against its mean over eight O, or two atoms of that metal, drawn at random from the perfect cell, and the difference is added to the initial-state shift. A defect's cell is aligned with the perfect one on the levels of the half of the atoms that lie furthest from the defect. The atoms described are any hydroxyl's O, the nearest metal to any H on metal and, where electrons are trapped, the nearby metal or pair of metals whose spheres gain most s electrons in r²SCAN. Beside an H, those must also match the metals that hold the electrons in our DFT code. If that leaves no O or no metal, the most changed one is added, which is that within 4 Å whose 1s level the defect moves most, up or down. In, Ga and Zn count as bonded to O within 2.65, 2.35 and 2.5 Å, and to H within 2.45, 2.2 and 2.25, and H to O within 1.3. An initial-state shift can have the wrong sign beside a defect: in our first 450 or so defects, r²SCAN's hole added 0.4 to 1.0 eV at a hydroxyl, and took 0.3 to 1.0 eV from a metal with trapped electrons, 0.2 ± 0.1 from a hydride's metal and 0.1 ± 0.2 from an O beside a vacancy. Beside a charged defect that was alone, with no free carriers, the shifts would be roughly 0.2 eV higher for each positive charge and lower for each negative one, which can be 100% of them, and that isn't added. The few drawn atoms leave the zero of the shifts with a hole unsure by about 0.04 eV, or 8% of a shift of 0.5 eV. In five defects' cells, a cutoff of 600 eV or four k-points moved r²SCAN's shifts by at most 0.01 eV, or 2% of their mean size. Between gases, such shifts were within about 5% of those of PySCF with all electrons, though each metal had only two or three gases. No larger cell was tried, and no second code has repeated a film. Against hydroxyls' measured O 1s shifts in eight crystalline hydroxides and oxyhydroxides, r²SCAN's were 14% (0.16 eV) off on average, mostly too small, which passes our bar of 25%. LAK's and HSE06's were 12% off. In amorphous InGaZnO₄, ZnGa₂O₄ and ZnAl₂O₄, seven separations of O 1s from a metal's line, less the same in that metal's own oxide, were 92% (0.23 eV) off in r²SCAN, which misses that bar, though the sources themselves scatter by 0.1 to 0.3 eV. The shifts of metal–metal bonds in GaSe and InSe had the right sign and were 33% too small, but are too few for a test. No shift at a vacancy or a hydride was checked. Sites with no such form, which can be most of them, give no value. Two sites that lead to one form count once, and a quantity is over those that have it in all its methods. The methods share their atoms, so they can agree on a difference that is only the sample's scatter."], "members": [{"member": "In:Ga:Zn = 1:1:0, cooled at 10 K/ps", "note": "Over 38 values, with a standard error of about 0.20. In 12, the form leaves a lasting rearrangement of the film. In 12, the form lies over another that a wider search found at its site. In 1, the form relaxes to another structure in HSE06.", "r²SCAN": 1.08}, {"member": "In:Ga:Zn = 1:1:1, cooled at 10 K/ps", "note": "Over 71 values, with a standard error of about 0.15. In 12, the form lies over another that a wider search found at its site. In 19, the form leaves a lasting rearrangement of the film.", "r²SCAN": 1.42}, {"member": "In:Ga:Zn = 1:1:2, cooled at 30 K/ps", "note": "Over 35 values, with a standard error of about 0.23. In 18, the form leaves a lasting rearrangement of the film. In 1, the form relaxes to another structure in HSE06. In 6, the form lies over another that a wider search found at its site.", "r²SCAN": 1.26}, {"member": "In:Ga:Zn = 1:1:4, cooled at 10 K/ps", "note": "Over 24 values, with a standard error of about 0.32. In 6, the form leaves a lasting rearrangement of the film. In 2, the form lies over another that a wider search found at its site.", "r²SCAN": 0.83}]}, {"quantity": "the mean over a film of the change from the perfect film in the number of the cell's O with an initial-state shift of over +0.8 eV at charge 0", "methods_and_checks": ["Plane-wave PAW DFT in VASP 6.6.1, with the potentials In_d, Ga_d_GW, Zn, O and H, at 450 eV, in a periodic amorphous cell of about 72 metal atoms, made self-consistent at the one k-point (¼, ¼, ¼). Each run begins with a rough one in PBEsol, which in a charged cell gives a BRMIX warning, as it starts from neutral atoms. Every run is a single point at a structure that r²SCAN relaxed in our DFT code, in a cell that a learned potential had quenched. A defect's structure is a minimum from a search about one site. It needn't be the lowest there, nor its charge the stable one. The cell has one defect for about 100 O, and a uniform background cancels any charge. Its O are matched to the perfect film's by the least movement, which also names any vacant site, and a distance from the defect is from the nearest of that site and its H. r²SCAN and LAK are meta-GGAs, and HSE06 is a screened hybrid. A shift is a core electron's binding energy, as XPS sees it, less its element's mean in the perfect cell. An initial-state shift has no hole, and is that of the depth of r²SCAN's 1s level, for the metals too. A shift with the hole comes from the cost in total energy of taking an electron from one atom's O 1s, In 3d, Ga 2p or Zn 2p shell and out of the cell, while the valence electrons relax, without spin, and the atoms and the other core electrons are held. That cost less the 1s level's depth is set against its mean over eight O, or two atoms of that metal, drawn at random from the perfect cell, and the difference is added to the initial-state shift. A defect's cell is aligned with the perfect one on the levels of the half of the atoms that lie furthest from the defect. The atoms described are any hydroxyl's O, the nearest metal to any H on metal and, where electrons are trapped, the nearby metal or pair of metals whose spheres gain most s electrons in r²SCAN. Beside an H, those must also match the metals that hold the electrons in our DFT code. If that leaves no O or no metal, the most changed one is added, which is that within 4 Å whose 1s level the defect moves most, up or down. In, Ga and Zn count as bonded to O within 2.65, 2.35 and 2.5 Å, and to H within 2.45, 2.2 and 2.25, and H to O within 1.3. An initial-state shift can have the wrong sign beside a defect: in our first 450 or so defects, r²SCAN's hole added 0.4 to 1.0 eV at a hydroxyl, and took 0.3 to 1.0 eV from a metal with trapped electrons, 0.2 ± 0.1 from a hydride's metal and 0.1 ± 0.2 from an O beside a vacancy. Beside a charged defect that was alone, with no free carriers, the shifts would be roughly 0.2 eV higher for each positive charge and lower for each negative one, which can be 100% of them, and that isn't added. The few drawn atoms leave the zero of the shifts with a hole unsure by about 0.04 eV, or 8% of a shift of 0.5 eV. In five defects' cells, a cutoff of 600 eV or four k-points moved r²SCAN's shifts by at most 0.01 eV, or 2% of their mean size. Between gases, such shifts were within about 5% of those of PySCF with all electrons, though each metal had only two or three gases. No larger cell was tried, and no second code has repeated a film. Against hydroxyls' measured O 1s shifts in eight crystalline hydroxides and oxyhydroxides, r²SCAN's were 14% (0.16 eV) off on average, mostly too small, which passes our bar of 25%. LAK's and HSE06's were 12% off. In amorphous InGaZnO₄, ZnGa₂O₄ and ZnAl₂O₄, seven separations of O 1s from a metal's line, less the same in that metal's own oxide, were 92% (0.23 eV) off in r²SCAN, which misses that bar, though the sources themselves scatter by 0.1 to 0.3 eV. The shifts of metal–metal bonds in GaSe and InSe had the right sign and were 33% too small, but are too few for a test. No shift at a vacancy or a hydride was checked. Sites with no such form, which can be most of them, give no value. Two sites that lead to one form count once, and a quantity is over those that have it in all its methods. The methods share their atoms, so they can agree on a difference that is only the sample's scatter."], "members": [{"member": "In:Ga:Zn = 1:1:0, cooled at 10 K/ps", "note": "Over 32 values, with a standard error of about 0.13. In 1, the form is shallow in r²SCAN, and may ionise in a larger cell. In 4, the form leaves a lasting rearrangement of the film. In 1, the form relaxes to another structure in HSE06.", "r²SCAN": -0.09}, {"member": "In:Ga:Zn = 1:1:1, cooled at 10 K/ps", "note": "Over 64 values, with a standard error of about 0.12. In 6, the form is shallow in r²SCAN, and may ionise in a larger cell. In 7, the form leaves a lasting rearrangement of the film.", "r²SCAN": 0.38}, {"member": "In:Ga:Zn = 1:1:2, cooled at 30 K/ps", "note": "Over 32 values, with a standard error of about 0.16. In 6, the form leaves a lasting rearrangement of the film. In 1, the form relaxes to another structure in HSE06. In 1, the form is shallow in r²SCAN, and may ionise in a larger cell.", "r²SCAN": 0.44}, {"member": "In:Ga:Zn = 1:1:4, cooled at 10 K/ps", "note": "Over 25 values, with a standard error of about 0.16. In 2, the form is shallow in r²SCAN, and may ionise in a larger cell. In 1, the form lies over another that a wider search found at its site. In 2, the form leaves a lasting rearrangement of the film.", "r²SCAN": 0.04}]}, {"quantity": "the mean over a film of the Zn 2p shift of a metal with a share of the trapped electrons at charge 0, with the hole, in eV", "methods_and_checks": ["Plane-wave PAW DFT in VASP 6.6.1, with the potentials In_d, Ga_d_GW, Zn, O and H, at 450 eV, in a periodic amorphous cell of about 72 metal atoms, made self-consistent at the one k-point (¼, ¼, ¼). Each run begins with a rough one in PBEsol, which in a charged cell gives a BRMIX warning, as it starts from neutral atoms. Every run is a single point at a structure that r²SCAN relaxed in our DFT code, in a cell that a learned potential had quenched. A defect's structure is a minimum from a search about one site. It needn't be the lowest there, nor its charge the stable one. The cell has one defect for about 100 O, and a uniform background cancels any charge. Its O are matched to the perfect film's by the least movement, which also names any vacant site, and a distance from the defect is from the nearest of that site and its H. r²SCAN and LAK are meta-GGAs, and HSE06 is a screened hybrid. A shift is a core electron's binding energy, as XPS sees it, less its element's mean in the perfect cell. An initial-state shift has no hole, and is that of the depth of r²SCAN's 1s level, for the metals too. A shift with the hole comes from the cost in total energy of taking an electron from one atom's O 1s, In 3d, Ga 2p or Zn 2p shell and out of the cell, while the valence electrons relax, without spin, and the atoms and the other core electrons are held. That cost less the 1s level's depth is set against its mean over eight O, or two atoms of that metal, drawn at random from the perfect cell, and the difference is added to the initial-state shift. A defect's cell is aligned with the perfect one on the levels of the half of the atoms that lie furthest from the defect. The atoms described are any hydroxyl's O, the nearest metal to any H on metal and, where electrons are trapped, the nearby metal or pair of metals whose spheres gain most s electrons in r²SCAN. Beside an H, those must also match the metals that hold the electrons in our DFT code. If that leaves no O or no metal, the most changed one is added, which is that within 4 Å whose 1s level the defect moves most, up or down. In, Ga and Zn count as bonded to O within 2.65, 2.35 and 2.5 Å, and to H within 2.45, 2.2 and 2.25, and H to O within 1.3. An initial-state shift can have the wrong sign beside a defect: in our first 450 or so defects, r²SCAN's hole added 0.4 to 1.0 eV at a hydroxyl, and took 0.3 to 1.0 eV from a metal with trapped electrons, 0.2 ± 0.1 from a hydride's metal and 0.1 ± 0.2 from an O beside a vacancy. Beside a charged defect that was alone, with no free carriers, the shifts would be roughly 0.2 eV higher for each positive charge and lower for each negative one, which can be 100% of them, and that isn't added. The few drawn atoms leave the zero of the shifts with a hole unsure by about 0.04 eV, or 8% of a shift of 0.5 eV. In five defects' cells, a cutoff of 600 eV or four k-points moved r²SCAN's shifts by at most 0.01 eV, or 2% of their mean size. Between gases, such shifts were within about 5% of those of PySCF with all electrons, though each metal had only two or three gases. No larger cell was tried, and no second code has repeated a film. Against hydroxyls' measured O 1s shifts in eight crystalline hydroxides and oxyhydroxides, r²SCAN's were 14% (0.16 eV) off on average, mostly too small, which passes our bar of 25%. LAK's and HSE06's were 12% off. In amorphous InGaZnO₄, ZnGa₂O₄ and ZnAl₂O₄, seven separations of O 1s from a metal's line, less the same in that metal's own oxide, were 92% (0.23 eV) off in r²SCAN, which misses that bar, though the sources themselves scatter by 0.1 to 0.3 eV. The shifts of metal–metal bonds in GaSe and InSe had the right sign and were 33% too small, but are too few for a test. No shift at a vacancy or a hydride was checked. Sites with no such form, which can be most of them, give no value. Two sites that lead to one form count once, and a quantity is over those that have it in all its methods. The methods share their atoms, so they can agree on a difference that is only the sample's scatter."], "members": [{"member": "In:Ga:Zn = 1:1:1, cooled at 10 K/ps", "note": "Over 22 values, with a standard error of about 0.07. In 2, the form is shallow in r²SCAN, and may ionise in a larger cell. In 6, the form leaves a lasting rearrangement of the film.", "r²SCAN": -0.02, "LAK": -0.05, "HSE06": -0.07}, {"member": "In:Ga:Zn = 1:1:2, cooled at 30 K/ps", "note": "Over 10 values, with a standard error of about 0.09. In 4, the form leaves a lasting rearrangement of the film. In 1, the form is shallow in r²SCAN, and may ionise in a larger cell.", "r²SCAN": -0.13, "LAK": -0.2, "HSE06": -0.19}, {"member": "In:Ga:Zn = 1:1:4, cooled at 10 K/ps", "note": "Over 21 values, with a standard error of about 0.06. In 2, the form lies over another that a wider search found at its site.", "r²SCAN": 0.16, "LAK": 0.12, "HSE06": 0.11}], "agreement": {"margin": 0.13, "all methods": {"on_each_member's_sign": {"agree": 0, "disagree": 0, "too_close_to_tell": 3}, "on_each_pair's_order": {"agree": 2, "disagree": 0, "too_close_to_tell": 1}}, "LAK against r²SCAN": {"on_each_member's_sign": {"agree": 0, "disagree": 0, "too_close_to_tell": 3}, "on_each_pair's_order": {"agree": 2, "disagree": 0, "too_close_to_tell": 1}, "mean_difference": -0.0467, "mean_absolute_difference_as_percent_of_the_mean_size": null, "mean_absolute_difference_in_changes_between_members_as_percent_of_their_mean_size": 13.8}, "HSE06 against r²SCAN": {"on_each_member's_sign": {"agree": 0, "disagree": 0, "too_close_to_tell": 3}, "on_each_pair's_order": {"agree": 2, "disagree": 0, "too_close_to_tell": 1}, "mean_difference": -0.0533, "mean_absolute_difference_as_percent_of_the_mean_size": null, "mean_absolute_difference_in_changes_between_members_as_percent_of_their_mean_size": 3.4}}}, {"quantity": "the mean over a film of the Zn 2p shift of the most changed metal within 4 Å at charge +2, with the hole, in eV", "methods_and_checks": ["Plane-wave PAW DFT in VASP 6.6.1, with the potentials In_d, Ga_d_GW, Zn, O and H, at 450 eV, in a periodic amorphous cell of about 72 metal atoms, made self-consistent at the one k-point (¼, ¼, ¼). Each run begins with a rough one in PBEsol, which in a charged cell gives a BRMIX warning, as it starts from neutral atoms. Every run is a single point at a structure that r²SCAN relaxed in our DFT code, in a cell that a learned potential had quenched. A defect's structure is a minimum from a search about one site. It needn't be the lowest there, nor its charge the stable one. The cell has one defect for about 100 O, and a uniform background cancels any charge. Its O are matched to the perfect film's by the least movement, which also names any vacant site, and a distance from the defect is from the nearest of that site and its H. r²SCAN and LAK are meta-GGAs, and HSE06 is a screened hybrid. A shift is a core electron's binding energy, as XPS sees it, less its element's mean in the perfect cell. An initial-state shift has no hole, and is that of the depth of r²SCAN's 1s level, for the metals too. A shift with the hole comes from the cost in total energy of taking an electron from one atom's O 1s, In 3d, Ga 2p or Zn 2p shell and out of the cell, while the valence electrons relax, without spin, and the atoms and the other core electrons are held. That cost less the 1s level's depth is set against its mean over eight O, or two atoms of that metal, drawn at random from the perfect cell, and the difference is added to the initial-state shift. A defect's cell is aligned with the perfect one on the levels of the half of the atoms that lie furthest from the defect. The atoms described are any hydroxyl's O, the nearest metal to any H on metal and, where electrons are trapped, the nearby metal or pair of metals whose spheres gain most s electrons in r²SCAN. Beside an H, those must also match the metals that hold the electrons in our DFT code. If that leaves no O or no metal, the most changed one is added, which is that within 4 Å whose 1s level the defect moves most, up or down. In, Ga and Zn count as bonded to O within 2.65, 2.35 and 2.5 Å, and to H within 2.45, 2.2 and 2.25, and H to O within 1.3. An initial-state shift can have the wrong sign beside a defect: in our first 450 or so defects, r²SCAN's hole added 0.4 to 1.0 eV at a hydroxyl, and took 0.3 to 1.0 eV from a metal with trapped electrons, 0.2 ± 0.1 from a hydride's metal and 0.1 ± 0.2 from an O beside a vacancy. Beside a charged defect that was alone, with no free carriers, the shifts would be roughly 0.2 eV higher for each positive charge and lower for each negative one, which can be 100% of them, and that isn't added. The few drawn atoms leave the zero of the shifts with a hole unsure by about 0.04 eV, or 8% of a shift of 0.5 eV. In five defects' cells, a cutoff of 600 eV or four k-points moved r²SCAN's shifts by at most 0.01 eV, or 2% of their mean size. Between gases, such shifts were within about 5% of those of PySCF with all electrons, though each metal had only two or three gases. No larger cell was tried, and no second code has repeated a film. Against hydroxyls' measured O 1s shifts in eight crystalline hydroxides and oxyhydroxides, r²SCAN's were 14% (0.16 eV) off on average, mostly too small, which passes our bar of 25%. LAK's and HSE06's were 12% off. In amorphous InGaZnO₄, ZnGa₂O₄ and ZnAl₂O₄, seven separations of O 1s from a metal's line, less the same in that metal's own oxide, were 92% (0.23 eV) off in r²SCAN, which misses that bar, though the sources themselves scatter by 0.1 to 0.3 eV. The shifts of metal–metal bonds in GaSe and InSe had the right sign and were 33% too small, but are too few for a test. No shift at a vacancy or a hydride was checked. Sites with no such form, which can be most of them, give no value. Two sites that lead to one form count once, and a quantity is over those that have it in all its methods. The methods share their atoms, so they can agree on a difference that is only the sample's scatter."], "members": [{"member": "In:Ga:Zn = 1:1:1, cooled at 10 K/ps", "note": "Over 36 values, with a standard error of about 0.07. In 8, the form lies over another that a wider search found at its site. In 9, the form leaves a lasting rearrangement of the film.", "r²SCAN": 0.5, "LAK": 0.51, "HSE06": 0.55}, {"member": "In:Ga:Zn = 1:1:2, cooled at 30 K/ps", "note": "Over 22 values, with a standard error of about 0.06. In 8, the form leaves a lasting rearrangement of the film. In 5, the form lies over another that a wider search found at its site.", "r²SCAN": 0.71, "LAK": 0.7, "HSE06": 0.77}, {"member": "In:Ga:Zn = 1:1:4, cooled at 10 K/ps", "note": "Over 17 values, with a standard error of about 0.07. In 3, the form leaves a lasting rearrangement of the film. In 2, the form lies over another that a wider search found at its site.", "r²SCAN": 0.71, "LAK": 0.71, "HSE06": 0.76}], "agreement": {"margin": 0.11, "all methods": {"on_each_member's_sign": {"agree": 3, "disagree": 0}, "on_each_pair's_order": {"agree": 2, "disagree": 0, "too_close_to_tell": 1}}, "LAK against r²SCAN": {"on_each_member's_sign": {"agree": 3, "disagree": 0}, "on_each_pair's_order": {"agree": 2, "disagree": 0, "too_close_to_tell": 1}, "mean_difference": 0.0, "mean_absolute_difference_as_percent_of_the_mean_size": 1.0, "mean_absolute_difference_in_changes_between_members_as_percent_of_their_mean_size": 9.5}, "HSE06 against r²SCAN": {"on_each_member's_sign": {"agree": 3, "disagree": 0}, "on_each_pair's_order": {"agree": 2, "disagree": 0, "too_close_to_tell": 1}, "mean_difference": 0.0533, "mean_absolute_difference_as_percent_of_the_mean_size": 8.3, "mean_absolute_difference_in_changes_between_members_as_percent_of_their_mean_size": 4.8}}}]}